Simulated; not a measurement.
{"material": "amorphous Sn₇₉Ge₁₆Ga₅ oxide", "family": "amorphous oxide semiconductors", "design": {"base": "Sn", "second": "Ga", "second_percent": 5, "third": "Ge", "third_percent": 16, "fourth": null, "fourth_percent": 0}, "nominal_atomic_percent": {"Ga": 1.68, "Ge": 5.38, "O": 66.39, "Sn": 26.55}, "method": "One cell of this glass, which learned potentials quenched from the melt and DFT then relaxed. One cell's values scatter about the glass's. Springs kept the hot anions from pairing. So fast a quench leaves more disorder than a real glass has, and the composition may really crystallise or unmix. VASP then calculated the cells in r²SCAN+rVV10 at one k-point, without spin. A cell counts as relaxed if no force is over 0.15 eV/Å. A learned potential proposes how the ions follow a strain or a field, and directions in which it slides are pinned. That can leave one cell's modulus a fifth too high. The moduli are Voigt's averages, an upper bound. Neighbours are counted within 1.32 times the cation's usual distance to its three nearest anions, and their means are over the cations. The mean bond length averages each kind of bond's median. The formation energy is from the elements' crystals and molecules, whose runs had their own cutoff and k-meshes, with no correction. The electrons' responses are plain r²SCAN's. ε∞ is from our DFT code, by perturbation theory on a 3×3×3 mesh, with the cells as VASP had relaxed them. The ions' part of κ is VASP's, with Born charges from a finite field at one k-point. The spectrum is VASP's, of independent electrons on a 3×3×3 mesh, with the empty bands raised by HSE06's shift. Tauc's line is fitted where α is 30,000 to 200,000 per cm, and no gap is given where it ends well below the cells' lowest transitions. The index is at 633 nm, from our DFT code's ε∞, with that spectrum's dispersion.", "check_against_measurements": {"summary": "Against measurements on dense films and bulk glasses of oxides and oxynitrides, this method's mean error, and its root-mean-square error in a change, were: density 1% low and 5% (45 cases); Young's modulus 18% low and 21% (29 cases); index 1% high and 3% (34 cases); dielectric constant κ 3% low and 37% (76 cases); Tauc gap 13% low and 23% (31 cases, and 1 with no value). Over amorphous materials of all sorts, they were 1% high and 2% for 50 bond lengths, and 1% high and 13% for 53 coordination numbers. No formation energy or thermal conductivity was compared. Those cases had ε∞ from VASP's finite field at one k-point, so the index and κ with our DFT code's ε∞ haven't been compared with measurements.", "properties": {"density": {"bar": "met", "least_change_taken_as_resolved": "12%"}, "Young's modulus": {"bar": "missed, with an error in a change of 21% (23% among films), against a bar of 11% and 64% for predicting no change", "least_change_taken_as_resolved": "26%"}, "refractive index": {"bar": "missed, with an error in a change of 4.1% among films, against a bar of 3.5% and 19% for predicting no change", "least_change_taken_as_resolved": "7%"}, "dielectric constant κ": {"bar": "missed, with an error in a change of 37% (45% among films), against a bar of 15% and 90% for predicting no change", "least_change_taken_as_resolved": "57%"}, "mean bond length": {"bar": "missed, with an error in a change of 2.7% among films, against a bar of 2% and 22% for predicting no change", "least_change_taken_as_resolved": "4%"}, "mean coordination number": {"bar": "missed, with an error in a change of 13% (15% among films), against a bar of 10% and 69% for predicting no change", "least_change_taken_as_resolved": "17%"}}}, "atoms_in_the_cell": {"Ga": 2, "Ge": 5, "O": 65, "Sn": 26}, "density_g_per_cm3": 6.27, "youngs_modulus_gpa": 110.113, "mean_coordination": 5.697, "mean_bond_length_angstrom": 2.039, "formation_energy_ev_per_atom": -1.726, "static_dielectric_constant": 15.563, "refractive_index": 2.107, "tauc_gap_ev": 2.346, "bulk_modulus_gpa": 108.761, "shear_modulus_gpa": 41.357, "electronic_dielectric_constant": 4.221, "hse06_gap_between_levels_at_gamma_ev": 2.195, "failures": [], "structure_from_the_learned_potential": {"cubic_cell_side_angstrom": 10.717, "positions_angstrom": {"Ga": [[6.585, 1.407, 4.387], [2.554, 8.896, 7.357]], "Ge": [[5.398, 0.289, 7.373], [7.539, 3.139, 0.481], [9.847, 6.369, 9.679], [5.99, 4.83, 9.186], [10.526, 3.151, 10.542]], "O": [[0.885, 4.97, 6.483], [4.616, 1.864, 7.61], [6.915, 2.29, 6.061], [3.384, 7.4, 8.256], [3.209, 9.018, 5.584], [4.656, 4.827, 8.024], [2.079, 6.051, 1.442], [10.618, 1.357, 4.754], [9.195, 6.121, 4.99], [3.487, 2.82, 10.113], [0.961, 6.519, 3.979], [2.488, 0.5, 8.755], [2.103, 4.536, 8.91], [5.219, 0.477, 10.289], [5.507, 0.132, 5.619], [6.925, 3.873, 8.007], [9.598, 10.402, 9.68], [9.218, 3.543, 6.231], [3.987, 8.644, 10.678], [10.088, 3.755, 3.726], [8.123, 0.178, 3.819], [3.214, 3.675, 6.482], [9.199, 6.212, 8.071], [3.869, 3.518, 1.888], [8.159, 7.952, 3.004], [10.69, 8.75, 2.058], [0.374, 7.624, 9.599], [1.558, 7.332, 6.541], [9.641, 8.427, 5.673], [1.194, 2.038, 7.108], [3.98, 6.364, 3.244], [7.02, 0.485, 7.963], [9.82, 2.718, 8.844], [9.753, 6.104, 2.306], [7.794, 2.716, 3.672], [6.43, 5.047, 5.596], [7.9, 4.885, 0.317], [1.813, 3.715, 4.055], [4.982, 2.648, 4.511], [1.503, 9.8, 0.441], [6.475, 6.47, 9.242], [0.929, 9.876, 7.356], [2.75, 0.649, 3.961], [7.02, 5.473, 3.184], [3.083, 8.785, 2.864], [9.256, 2.755, 1.098], [1.001, 1.923, 10.09], [10.531, 4.935, 10.358], [7.659, 1.943, 9.846], [0.788, 9.349, 4.265], [1.137, 3.595, 1.195], [0.153, 0.886, 2.045], [8.843, 7.403, 0.061], [9.486, 0.696, 7.133], [5.843, 3.691, 10.51], [4.237, 5.882, 10.673], [6.611, 2.142, 1.604], [3.935, 6.324, 5.686], [5.581, 0.193, 3.026], [6.039, 7.676, 1.568], [3.306, 0.819, 1.437], [6.818, 8.935, 9.295], [5.757, 8.46, 4.204], [4.427, 9.643, 7.959], [7.996, 10.091, 1.046]], "Sn": [[4.829, 2.107, 0.739], [3.241, 10.511, 10.437], [1.482, 10.231, 2.499], [4.295, 9.995, 4.255], [8.204, 2.326, 7.677], [7.331, 10.675, 9.974], [10.003, 7.718, 3.672], [0.668, 4.963, 2.6], [0.234, 0.814, 8.583], [7.789, 6.459, 1.554], [5.646, 6.44, 4.365], [8.211, 4.412, 4.645], [3.956, 7.222, 1.425], [10.346, 6.596, 6.551], [7.002, 9.497, 2.656], [9.432, 1.714, 3.049], [3.284, 2.542, 3.506], [2.763, 2.573, 8.261], [5.318, 3.517, 6.472], [10.297, 8.98, 0.147], [2.811, 5.605, 7.304], [0.426, 3.196, 5.605], [2.726, 4.549, 0.192], [10.466, 10.291, 5.753], [5.158, 7.948, 9.137], [2.61, 7.39, 4.562]]}}, "structure_relaxed_by_dft": {"cubic_cell_side_angstrom": 10.703, "positions_angstrom": {"Ga": [[6.598, 1.406, 4.405], [2.543, 8.893, 7.342]], "Ge": [[5.398, 0.291, 7.361], [7.511, 3.113, 0.486], [9.812, 6.351, 9.648], [5.96, 4.815, 9.228], [10.507, 3.137, 10.521]], "O": [[0.875, 4.984, 6.496], [4.618, 1.866, 7.611], [6.922, 2.289, 6.077], [3.365, 7.384, 8.247], [3.219, 9.021, 5.578], [4.632, 4.804, 8.044], [2.083, 6.049, 1.422], [10.611, 1.384, 4.735], [9.196, 6.124, 4.975], [3.466, 2.773, 10.13], [0.966, 6.526, 3.946], [2.495, 0.482, 8.714], [2.096, 4.514, 8.906], [5.217, 0.461, 10.292], [5.498, 0.141, 5.604], [6.912, 3.873, 8.028], [9.573, 10.377, 9.645], [9.199, 3.555, 6.226], [3.985, 8.595, 10.652], [10.068, 3.765, 3.708], [8.133, 0.172, 3.833], [3.222, 3.669, 6.46], [9.155, 6.198, 8.04], [3.849, 3.465, 1.928], [8.146, 7.948, 3.004], [10.674, 8.75, 2.045], [0.361, 7.606, 9.539], [1.547, 7.344, 6.512], [9.63, 8.433, 5.64], [1.201, 2.045, 7.096], [3.978, 6.336, 3.241], [7.022, 0.472, 7.95], [9.82, 2.74, 8.821], [9.729, 6.1, 2.286], [7.779, 2.722, 3.665], [6.431, 5.063, 5.611], [7.831, 4.875, 0.313], [1.797, 3.769, 4.076], [5.021, 2.693, 4.539], [1.49, 9.764, 0.394], [6.465, 6.457, 9.214], [0.913, 9.87, 7.322], [2.775, 0.696, 3.971], [7.0, 5.473, 3.181], [3.091, 8.776, 2.853], [9.237, 2.759, 1.103], [0.992, 1.891, 10.073], [10.494, 4.93, 10.357], [7.685, 1.929, 9.831], [0.815, 9.372, 4.238], [1.133, 3.582, 1.19], [0.154, 0.889, 2.028], [8.824, 7.392, 0.053], [9.473, 0.715, 7.104], [5.814, 3.614, 10.501], [4.273, 5.814, 10.685], [6.609, 2.086, 1.608], [3.928, 6.324, 5.687], [5.579, 0.206, 3.011], [6.026, 7.667, 1.562], [3.271, 0.711, 1.429], [6.809, 8.914, 9.297], [5.744, 8.453, 4.208], [4.428, 9.625, 7.951], [7.997, 10.08, 1.045]], "Sn": [[4.798, 2.055, 0.793], [3.243, 10.456, 10.383], [1.516, 10.25, 2.452], [4.284, 9.997, 4.234], [8.198, 2.334, 7.681], [7.327, 10.656, 9.958], [9.996, 7.718, 3.649], [0.656, 4.967, 2.578], [0.234, 0.802, 8.554], [7.77, 6.455, 1.548], [5.634, 6.437, 4.374], [8.199, 4.419, 4.637], [3.959, 7.191, 1.423], [10.325, 6.617, 6.544], [7.003, 9.499, 2.653], [9.426, 1.729, 3.036], [3.294, 2.61, 3.621], [2.77, 2.561, 8.256], [5.339, 3.528, 6.501], [10.282, 8.959, 0.13], [2.8, 5.591, 7.295], [0.412, 3.215, 5.612], [2.724, 4.519, 0.194], [10.441, 10.295, 5.711], [5.157, 7.93, 9.103], [2.603, 7.4, 4.555]]}}, "run_times": ["r²SCAN response to a field in our DFT code, 4 runs (98 to 99 atoms): 27 to 29 s each on one H100."]}